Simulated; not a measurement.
{"formula": "Bi3GeS6", "space_group": "Cmc2_1", "property": "orbital make-up of the electronic states", "method": {"name": "r²SCAN+rVV10, with Löwdin's projections of the states", "program": "our DFT code", "known_error": "In our tests on 61 crystals, our DFT code and VASP agreed within 0.05 eV on a centre and 1 point on a share nine times in ten, but another choice of orbitals often changes a share by 10 to 60% of itself, and typically moves a centre by 0.1 eV, or by 0.3 for an early metal's d and 0.7 for a metal's p."}, "notes": ["Our DFT code projects the states on free atoms' orbitals, made orthogonal by Löwdin's method, and our own script averages over energy, so counts and shares are approximate.", "A shell's centre is the mean energy of the middle 80% of its filled states, over all its element's atoms, and its marks are the means around their 10% and 90% points. Its count includes its share of the bonds, so a formally empty shell has one too.", "Energies are from the Fermi level, and states are counted down to −17 eV. A shell may have gaps between its marks, so its centre is a mean and needn't be a level. Weight in a distant band can pull a mark far out, and the centre too.", "Densities of states are of both spins, and are converged to about 5%, except beside narrow peaks and in dips. Those at the Fermi level are averaged over about 0.1 eV, so beside a steep edge they take in its tail.", "The rest of the states lies in shells that aren't named, such as most elements' outer s, or in no orbital, as between the atoms.", "These states are calculated without spin–orbit coupling, which would split Bi 6p."], "values": {"filled_shells": {"Bi 6s": {"electrons_per_atom": 2.0, "centre_eV": -11.56, "lower_mark_eV": -15.0, "upper_mark_eV": -5.0}, "Bi 6p": {"electrons_per_atom": 2.2, "centre_eV": null, "lower_mark_eV": null, "upper_mark_eV": -1.9}, "Ge 4s": {"electrons_per_atom": 1.3, "centre_eV": -11.47, "lower_mark_eV": -15.9, "upper_mark_eV": -6.3}, "Ge 4p": {"electrons_per_atom": 2.2, "centre_eV": null, "lower_mark_eV": null, "upper_mark_eV": -4.1}, "S 3p": {"electrons_per_atom": 4.6, "centre_eV": -4.09, "lower_mark_eV": -7.2, "upper_mark_eV": -2.4}}, "states_at_the_fermi_level_per_eV_per_atom": 0.42, "mean_states_per_eV_per_atom_in_ranges_from_the_fermi_level": {"−1.5 to 0 eV": 0.066, "−0.3 to 0 eV": 0.3, "0 to 0.3 eV": 0.34, "0 to 1.5 eV": 0.56}, "shares_at_the_fermi_level_percent": {"Bi 6p": 55, "S 3p": 24, "Ge 4s": 6, "Ge 4p": 1, "the rest": 13}, "states_at_the_fermi_level_per_eV_per_atom_of_its_element": {"Bi 6s": 0.006, "Bi 6p": 0.77, "Ge 4s": 0.24, "Ge 4p": 0.055, "S 3p": 0.17}}, "structure": {"cell": {"a": 11.039, "b": 13.769, "c": 6.585}, "sites": [["Bi", "4a", 0, 0.0979, 0], ["Bi", "8b", 0.1899, 0.4015, 0.0933], ["Ge", "4a", 0, 0.3005, 0.626], ["S", "4a", 0, 0.279, 0.2929], ["S", "4a", 0, 0.4538, 0.7447], ["S", "8b", 0.1603, 0.0275, 0.3008], ["S", "8b", 0.1632, 0.2348, 0.7847]], "relaxed_in": "r²SCAN+rVV10", "starting_structure": "a calculated one from the Alexandria database"}, "ground_state": {"method": "r²SCAN+rVV10", "program": "our DFT code", "energy_above_hull_meV_per_atom": 100, "magnetic_order": "none"}, "notes_on_the_results": {"notes": ["Part of Bi 6p lies far down, among the s bands, which pull its lower mark down to −12.8 eV, and can pull its centre too, which comes out at −5.51 eV, so neither is given as a value.", "Part of Ge 4p lies far down, among the s bands, which pull its lower mark down to −14.5 eV, and can pull its centre too, which comes out at −7.98 eV, so neither is given as a value.", "Within 1.5 eV of the Fermi level the density of states, per eV and atom and averaged over about 0.1 eV, is highest (0.74) at +1.25 eV. Unaveraged, it is under 0.002, as in a gap or a very light band, from about −2.07 to −0.57 eV.", "The remaining notes are on the crystal's structure and ground state.", "Spin–orbit coupling takes the ground state's density of states at the Fermi level from 0.42 to 0.27 per eV per atom."]}, "run_times": {"this_property": ["Our DFT code, r²SCAN+rVV10 single point with density of states (20 atoms, 96 k-points, 640-point k-mesh for the density of states): 85 s on 16 vCPUs (AMD EPYC)."]}}